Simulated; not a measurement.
{"formula": "BaMgTe2", "space_group": "Pnma", "property": "orbital make-up of the electronic states", "method": {"name": "r²SCAN+rVV10, with Löwdin's projections of the states", "program": "our DFT code", "known_error": "In our tests on 61 crystals, our DFT code and VASP agreed within 0.05 eV on a centre and 1 point on a share nine times in ten, but another choice of orbitals often changes a share by 10 to 60% of itself, and typically moves a centre by 0.1 eV, or by 0.3 for an early metal's d and 0.7 for a metal's p."}, "notes": ["Our DFT code projects the states on free atoms' orbitals, made orthogonal by Löwdin's method, and our own script averages over energy, so counts and shares are approximate.", "A shell's centre is the mean energy of the middle 80% of its filled states, over all its element's atoms, and its marks are the means around their 10% and 90% points. Its count includes its share of the bonds, so a formally empty shell has one too.", "Energies are from the valence-band top, and states are counted down to −17 eV. A shell may have gaps between its marks, so its centre is a mean and needn't be a level. Weight in a distant band can pull a mark far out, and the centre too.", "The shares of the highest filled and the lowest empty state are means over any states that are degenerate with them. Those within 0.3 eV can differ, since a flatter band nearby can outweigh that state.", "The rest of the states lies in shells that aren't named, such as most elements' outer s, or in no orbital, as between the atoms. Most metals' empty p shells aren't projected on, so their neighbours' counts and shares take in part of that weight.", "The empty d shell of Ba is projected on for the shares, and not for the counts.", "The d shell of Ba is wide enough to take in part of the neighbours' states, so its weight in the filled states can be too high.", "These states are calculated without spin–orbit coupling, which would split Ba 5p and Te 5p.", "The remaining notes are on the crystal's structure and ground state.", "The gap in r²SCAN+rVV10 is typically 20 to 30% too narrow, by our tests.", "With spin–orbit coupling a gap in r²SCAN+rVV10 is usually too narrow, so it needn't be nearer the real one than the gap without."], "values": {"filled_shells": {"Ba 5p": {"electrons_per_atom": 6.0, "centre_eV": -13.19, "lower_mark_eV": -13.3, "upper_mark_eV": -12.7}, "Te 5s": {"electrons_per_atom": 1.9, "centre_eV": -10.28, "lower_mark_eV": -11.0, "upper_mark_eV": -9.5}, "Te 5p": {"electrons_per_atom": 5.4, "centre_eV": -1.87, "lower_mark_eV": -3.4, "upper_mark_eV": -0.7}}, "shares_within_0.3_eV_of_the_valence_band_top_percent": {"Te 5p": 88, "Ba 5d": 8, "the rest": 3}, "shares_within_0.3_eV_of_the_conduction_band_bottom_percent": {"Ba 5d": 81, "Te 5p": 4, "Te 5s": 1, "the rest": 15}, "shares_of_the_highest_filled_state_percent": {"Te 5p": 91, "Ba 5d": 6, "the rest": 2}, "shares_of_the_lowest_empty_state_percent": {"Ba 5d": 86, "Te 5p": 1, "the rest": 13}}, "structure": {"cell": {"a": 8.009, "b": 4.632, "c": 14.987}, "sites": [["Ba", "4c", 0.1248, 0.25, 0.1408], ["Mg", "4c", 0.4112, 0.25, 0.8927], ["Te", "4c", 0.1259, 0.25, 0.7535], ["Te", "4c", 0.2201, 0.25, 0.4765]], "relaxed_in": "r²SCAN+rVV10", "starting_structure": "a calculated one from the Alexandria database"}, "ground_state": {"method": "r²SCAN+rVV10", "program": "our DFT code", "energy_above_hull_meV_per_atom": 37, "magnetic_order": "none"}, "notes_on_the_results": {"notes": ["The highest energy at which Ba 5p holds most of the states is −12.98 eV, and the next band begins 1.85 eV above that."]}, "run_times": {"this_property": ["Our DFT code, r²SCAN+rVV10 single point with density of states, 2 runs (16 atoms, 54 k-points, 336-point k-mesh for the density of states): 45 to 56 s each on 16 vCPUs (AMD EPYC).", "Of these, the runs added for the analysis of the shells (methods run: r²SCAN+rVV10) used 15 vCPU-minutes.", "Of these, the runs added for the analysis of the band edges (methods run: r²SCAN+rVV10) used 12 vCPU-minutes.", "A calculation may also rest on runs that weren't added for it."]}}